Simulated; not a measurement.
{"formula": "CsAlMo2O8", "space_group": "P-3m1", "property": "spin–orbit splittings at the band edges", "method": {"name": "r²SCAN with spin–orbit coupling", "program": "dft", "known_error": "In our tests on 11 semiconductors with no atom heavier than tellurium, r²SCAN's split-off energies were typically 5% under the measured ones (in Carrier and Wei, arXiv:cond-mat/0403409), while its gaps are usually too narrow, and its spin splittings have had only one test against measurement (Sakano et al., arXiv:1205.3005)."}, "notes": ["The bands, and so the gap, were made self-consistent with spin–orbit coupling, with no atom moved.", "The crystal has an inversion, which with time reversal keeps every level twofold, so no band's spins are split.", "The remaining notes are on the crystal's structure and ground state.", "In a wide-gap oxide of Ti, V, Nb, Ta, Mo or W, the gap in r²SCAN is typically 0 to 15% below the measured edge of absorption, by our tests."], "values": {"r²SCAN_gap_without_the_coupling_eV": 4.36, "r²SCAN_gap_with_the_coupling_eV": 4.36, "valence_top_at": "Γ", "conduction_bottom_at": "Γ", "valence_spin_splitting_meV": 0, "valence_spin_splitting_coefficient_α_eV_Å": 0, "conduction_spin_splitting_meV": 0, "conduction_spin_splitting_coefficient_α_eV_Å": 0}, "structure": {"cell": {"a": 5.579, "c": 8.07}, "sites": [["Cs", "1a", 0, 0, 0], ["Al", "1b", 0, 0, 0.5], ["Mo", "2d", "1/3", "2/3", 0.2957], ["O", "2d", "1/3", "2/3", 0.0821], ["O", "6i", 0.1584, 0.8416, 0.3629]], "relaxed_in": "r²SCAN", "starting_structure": "a measured one from the Crystallography Open Database"}, "ground_state": {"method": "r²SCAN", "program": "dft", "energy_above_hull_meV_per_atom": 0, "magnetic_order": "none"}, "notes_on_the_results": {"notes": ["Without the coupling, neither edge is a threefold level that lies clear of the other bands, so no split-off energy is given."]}, "run_times": {"this_property": ["r²SCAN+SOC single point with band energies (12 atoms, 48 k-points, with a search for the band edges over many further k-points): 11 s on 16 vCPUs (AMD EPYC)."]}}